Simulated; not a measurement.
{"formula": "BeBr2", "space_group": "Ibam", "property": "Seebeck coefficient against doping and temperature", "of": {"carriers": "electrons"}, "method": {"name": "Boltzmann equation at a constant relaxation time, on HSE06's bands with spin–orbit coupling, as our own script fitted them to its levels and r²SCAN's", "program": "The DFT code and BoltzTraP2 26.3.1", "known_error": "In our only tests with gaps over 1 eV in r²SCAN, on three oxides and TiCoSb, whose gaps reach 2.2 eV, it fell short of all 14 measured coefficients, typically by a third."}, "notes": ["BoltzTraP2 interpolated the bands from 159 k-points that symmetry leaves distinct, and misses further points near the edges by about 1 meV.", "Each mass is that of one parabolic band with as many electrons and the same conductivity or Seebeck coefficient.", "The values without an axis are for grains of all orientations side by side.", "While one sign of carrier conducts, the coefficient depends on how the relaxation time changes with energy, and not on its length. The second set of values has scattering in proportion to the density of states, which in doped crystals missed measurements by more, nearly always falling short, and sometimes had the wrong sign.", "Doping only moves the Fermi level in the static crystal's bands, which is crude at 10²¹ per cm³. Phonon drag and polarons are left out, and whether the crystal can be so doped or so heated isn't calculated.", "The remaining notes are on the crystal's structure and ground state.", "The gap of a halide in r²SCAN+rVV10 is typically 25 to 35% too narrow, by our tests."], "caution": "The crystal's structure or ground state is in some doubt; see the notes after the results.", "values": {"net_doping_per_cm3": [1e+18, 1e+19, 1e+20, 1e+21], "seebeck_coefficient_microvolt_per_K": {"300 K": [-436, -246, -96, -45], "600 K": [-548, -352, -178, -82], "900 K": [-625, -428, -244, -112]}, "seebeck_coefficient_with_scattering_by_density_of_states_microvolt_per_K": {"300 K": [-370, -184, -58, -16], "600 K": [-469, -275, -103, -20], "900 K": [-528, -332, -147, -33]}, "seebeck_coefficient_by_axis_microvolt_per_K": {"a": {"300 K": [-435, -245, -95, -46], "600 K": [-545, -350, -174, -83], "900 K": [-622, -425, -242, -116]}, "b": {"300 K": [-439, -250, -98, -50], "600 K": [-554, -359, -185, -84], "900 K": [-632, -435, -250, -107]}, "c": {"300 K": [-435, -245, -96, -39], "600 K": [-545, -350, -175, -80], "900 K": [-621, -424, -240, -114]}}, "conductivity_over_relaxation_time_1e18_per_ohm_m_s": {"300 K": [0.053, 0.53, 5.5, 45], "600 K": [0.053, 0.54, 5.3, 44], "900 K": [0.051, 0.51, 5.0, 42]}, "conductivity_over_relaxation_time_by_axis_1e18_per_ohm_m_s": {"a": {"300 K": [0.053, 0.54, 5.5, 43], "600 K": [0.053, 0.53, 5.2, 42], "900 K": [0.05, 0.5, 4.9, 41]}, "b": {"300 K": [0.045, 0.46, 4.9, 46], "600 K": [0.047, 0.47, 4.8, 45], "900 K": [0.047, 0.47, 4.7, 42]}, "c": {"300 K": [0.06, 0.6, 6.1, 46], "600 K": [0.06, 0.6, 5.9, 46], "900 K": [0.056, 0.56, 5.5, 44]}}, "fermi_level_above_the_conduction_band_bottom_eV": {"300 K": [-0.06, 0.01, 0.12, 0.37], "600 K": [-0.18, -0.06, 0.09, 0.36], "900 K": [-0.34, -0.16, 0.04, 0.33]}, "conductivity_mass_in_electron_masses": {"300 K": [0.53, 0.53, 0.51, 0.63], "600 K": [0.53, 0.53, 0.53, 0.64], "900 K": [0.55, 0.55, 0.56, 0.67]}, "seebeck_mass_in_electron_masses": {"300 K": [0.64, 0.66, 0.74, 1.5], "600 K": [0.76, 0.77, 0.85, 1.4], "900 K": [0.92, 0.93, 1.0, 1.4]}, "highest_power_factor_over_relaxation_time_1e10_W_per_m_K2_s": {"300 K": 9.0, "600 K": 30, "900 K": 53}, "doping_at_that_power_factor_per_cm3": {"300 K": 1e+21, "600 K": 1e+21, "900 K": 1e+21}, "seebeck_coefficient_at_that_power_factor_microvolt_per_K": {"300 K": -45, "600 K": -82, "900 K": -112}, "with_a_coefficient_of_at_least_100_microvolt_per_K": {"highest_power_factor_over_relaxation_time_1e10_W_per_m_K2_s": {"300 K": 5.1, "600 K": 27}, "doping_at_that_power_factor_per_cm3": {"300 K": 8e+19, "600 K": 6e+20}, "seebeck_coefficient_at_that_power_factor_microvolt_per_K": {"300 K": -106, "600 K": -101}}, "gap_of_these_bands_eV": 6.47}, "structure": {"cell": {"a": 5.492, "b": 10.362, "c": 5.52}, "sites": [["Be", "4a", 0, 0, 0.25], ["Br", "8j", 0.2185, 0.1162, 0]], "relaxed_in": "r²SCAN+rVV10", "starting_structure": "a measured one from the Crystallography Open Database"}, "ground_state": {"method": "r²SCAN+rVV10", "program": "dft", "energy_above_hull_meV_per_atom": 0, "magnetic_order": "none"}, "notes_on_the_results": {"notes": ["The bands are r²SCAN's, corrected by a fit to HSE06's own levels at 59 k-points. Near the edges the fit misses a point that is left out of it by about 2 meV, on average.", "The bands have a gap of 6.47 eV, against a gap of 5.90 eV in r²SCAN with spin–orbit coupling.", "Within 0.3 eV of their bottom, the conduction bands have minima at Γ (one valley), at Γ (one valley, 0.06 eV higher) and at the zone-boundary point k = (0, 1, 0) (one valley, 0.21 eV higher). Here k is in the reciprocal axes of the conventional cell. Valleys with a barrier of under 15 meV between them count as one.", "The highest power factor is sought among the dopings of 10¹⁷ to 10²¹ per cm³ that give the coefficient the carriers' own sign, and leave the Fermi level within 0.5 eV of the gap. At 300, 600 and 900 K it is still rising at one of those limits. At 300 and 600 K its coefficient is under 100 μV/K in size, so the carriers' own conduction of heat would leave a poor thermoelectric.", "The remaining notes are on the crystal's structure and ground state.", "Learned potentials relaxed some other structures of this formula and put them higher, and DFT didn't calculate them, so one may still be lower."]}, "run_times": {"this_property": ["r²SCAN single point, 2 runs (6 atoms): 5 s (72 k-points) and 6 s (245 k-points) on 4 vCPUs (AMD EPYC).", "r²SCAN single point with band energies, 2 runs (6 atoms, 72 k-points): 5 s (bands at 12 k-points) and 7 s (bands at 81 k-points) on 4 vCPUs (AMD EPYC).", "r²SCAN+SOC single point with band energies, 3 runs (6 atoms, 72 k-points): from 5 s (bands at 31 k-points) to 13 s (bands at 140 k-points) on 16 vCPUs (AMD EPYC), summing to 25 s.", "r²SCAN+SOC single point with band energies (6 atoms, 72 k-points, bands at 11 k-points): 7 s on 4 vCPUs (AMD EPYC).", "Gaussian-process model of a hybrid's correction to the bands, 3 runs: 1 to 2 s each on 4 vCPUs (AMD EPYC), summing to 5 s.", "HSE06+SOC single point with band energies, 2 runs (6 atoms, 32 k-points, light settings): 35 s (bands at 28 k-points) and 38 s (bands at 20 k-points) on 16 vCPUs (AMD EPYC).", "BoltzTraP2, band interpolation and Boltzmann transport (6 atoms, 9 bands, 159 irreducible k-points): 6 s on 4 vCPUs (AMD EPYC).", "BoltzTraP2, band interpolation and search for valleys (6 atoms, 9 bands, 159 irreducible k-points): 3 s on 4 vCPUs (AMD EPYC).", "Together these used 29 vCPU-minutes."]}}